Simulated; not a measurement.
{"fragment": "CH3CHI", "formula": "C2H4I", "covered_by": "tmm*, 3 in the cell, or 2.9 a nm²", "abbreviations": {"tmm": "trimethylenemethane, C4H6"}, "face": "Ru(0001)", "about": "Part of a network of reactions for the thermal atomic layer deposition of Ru on itself. The slab was cut from the crystal at rev-vdW-DF2's lattice (a = 2.711, c = 4.276 Å), and is 6.4 Å thick, with its lowest 50% of atoms held. In rev-vdW-DF2's tests of this slab with Cl, CO and an adatom, a finer k-mesh than the energies' moved an energy of adsorption by up to 0.01 eV (0.5%), a wider cell (where the site was the same) by 0.01 eV (0.6%), and more held layers by 0.07 eV (3.3%), where the percentages are of those energies' mean size.", "method": "Plane-wave PAW DFT in our DFT code. rev-vdW-DF2 made the structures and vibrations, from starts that learned potentials proposed, and r²SCAN+rVV10, optB88-vdW and RPBE are single points on those structures. optB88-vdW is close kin to rev-vdW-DF2, so their agreement shows little. RPBE has no dispersion, so it binds large fragments too weakly, to the slab and to each other. A star marks what is adsorbed. Energies are electronic, with no zero-point energy unless they say so. PET-MAD ran with D3 dispersion. The slab is Ru64, with its lowest 32 atoms held, in a cell of 1.02 nm² by 25 Å, with a dipole correction. Its k-mesh is 2×2 shifted for structures and 3×3 shifted for energies, which are extrapolated from a Gaussian smearing of 0.2 eV. Each energy had a search for lower electronic states. rev-vdW-DF2's also tested for a magnet, and the other methods have spin only where it found one. In a bond or a structure the slab's atoms are marked (s) and the layer's (l), and z is from the slab's highest atom under the layer alone. Atoms count as bonded within 1.22 times the sum of their covalent radii plus 0.1 Å, and hollows of different stacking aren't told apart. Wavenumbers are with the slab held still, so by the reduced mass the stretch of a bond to one of its atoms is too low, by up to about half where that atom is much the lighter. The layer is held still too, so the stretch of a heavy atom's bond to one of its light atoms can be several times too low. The layer's copies are spectators, and whatever the equation names is added to them. Every structure has that same count, which stay whole on the slab but are arranged anew, and its energy is taken against the layer alone, as its own search arranged it, which needn't be the lowest way. What is added can squeeze the spectators into the rest of a small cell, which can cost more than on a wide face at this coverage. Only a metal atom that is added, bare or in a complex, may bond to spectators, and not if one of its ligands is their like. Any other bond to one counts as another species, and so as another step. Whether such a layer would form, or last at a process's temperature, isn't tested here.", "the_layer_alone_in_rev-vdW-DF2": {"copies_by_their_bonds": {"C to 1 Ru (×3)": 2, "C to 1 Ru (×4)": 1}}, "known_errors": ["Against 9 binding energies of H, O and small molecules on Ru, Rh and Ir, derived from measurements, the mean absolute error was 0.33 eV (29% of the mean size) in rev-vdW-DF2, 0.49 (43%) in r²SCAN+rVV10, 0.33 (29%) in optB88-vdW and 0.29 (25%) in RPBE. In rev-vdW-DF2, all of them were too strong. RPBE's error is mostly that of NH₃ and two alkanes, which it binds too weakly or not at all. In rev-vdW-DF2, 7 differences between them of over 0.2 eV (0.61 on average) were 25% off, and 100% had the right sign. So rev-vdW-DF2 missed our pass mark (0.2 eV and 25%, with differences under 50% off and 85% right in sign). Trends between faces are barely tested. No measured case had a halogen, a precursor or a large ligand, or was on Mo or a compound.", "That check is of clean faces. Among spectators only two values were checked, water's binding among O on Ru and CO's barrier to burning among O on Rh (with 0.44 of a layer, against the measured 0.5), and the mean absolute error was 0.18 eV (20% of the mean size) in rev-vdW-DF2, 0.33 (37%) in r²SCAN+rVV10, 0.18 (21%) in optB88-vdW and 0.27 (30%) in RPBE. These are too few for a pass.", "A lower arrangement may exist. A fragment that is no step's reactant has seldom had such a start.", "Of 161 random states and tops on covered faces, a search twice as long from another seed found one lower by over 0.1 eV for 29 (18%), by 1.12 eV at most, and only a higher one for 25. It found one for 1 of the 2 that had none.", "In 14 random cases with no spin in the narrower cells, VASP's r²SCAN+rVV10 gave the saddles' heights over their two ends within 0.008 eV of this program's on average (1.0% of their mean size), and 0.04 eV at worst."], "search": "The learned potential PET-MAD relaxed 72 starts, and then 48 changes to the lowest. Some were set aside, as it broke up (11 starts); it bonded to a spectator (4 starts); a spectator broke up (1 start). Another learned potential relaxed the lowest again. DFT relaxed 2 of the proposed structures.", "reaction": "2 CH4(g) + HI(g) → CH3CHI* + 2.5 H2(g)", "its_energy_eV": {"covered": {"rev-vdW-DF2": 1.63, "r²SCAN+rVV10": 1.55, "optB88-vdW": 1.73, "RPBE": 3.87, "range": "2.32 eV, 106% of their mean size (0.18 eV without RPBE)", "signs": "agree"}}, "in_rev-vdW-DF2": {"bonded": "C to 1 Ru; I to 2 Ru", "bonds_to_the_slab_Å": {"C5–Ru(s)": [2.15], "I7–Ru(s)": [2.68, 2.75]}, "own_bonds_Å": {"C1–H2": 1.1, "C1–H3": 1.1, "C1–H4": 1.1, "C1–C5": 1.52, "C5–H6": 1.1, "C5–I7": 2.22}, "bader_charge_e": -0.16, "bader_charges_e": {"C1": 0.03, "H2": -0.0, "H3": -0.01, "H4": -0.0, "C5": -0.3, "H6": 0.0, "I7": 0.12}, "work_function_eV": {"the_layer_alone": 4.04, "with_it": 3.81}, "wavenumbers_cm-1": "76 98 115 143 210 273 343 381 441 912 940 1024 1029 1217 1345 1428 1430 2908 2937 2962 3012", "to_the_nearest_spectators_Å": ["I7–H(l) 2.65", "I7–H(l) 3.30", "I7–C(l) 3.48"], "structure_Å": "C1 0.00 0.00 3.29; H2 1.06 0.26 3.15; H3 -0.32 0.38 4.28; H4 -0.07 -1.10 3.35; C5 -0.87 0.55 2.17; H6 -1.93 0.49 2.45; I7 -0.63 2.75 2.29; Ru(s) -0.69 0.40 0.04; Ru(s) -2.04 2.79 -0.07; Ru(s) 0.64 2.78 -0.07; H(l) -0.71 5.37 2.69; H(l) -3.84 1.99 2.47; C(l) 1.94 5.08 2.16"}, "notes": ["So that value says nothing of the layer's effect, and isn't given."], "run_times": ["a search for a fragment's layers with the learned potential PET-MAD (124 atoms): 1,843 s on 16 vCPUs (AMD EPYC).", "anneals by molecular dynamics, and relaxations with a learned potential, and not DFT (94 atoms): 102 s on one shared H100.", "relaxations with a learned potential, and not DFT, 2 runs (94 to 101 atoms): 1 to 2 s each on one shared H100.", "rev-vdW-DF2 relaxation of a slab in our DFT code, 6 runs (94 to 101 atoms): 94 to 247 s each on 16 vCPUs (AMD EPYC, Intel Xeon).", "rev-vdW-DF2 single point on a slab in our DFT code, with a search for lower electronic states, 3 runs (94 to 101 atoms): 31 to 503 s each on 16 vCPUs (AMD EPYC).", "a search for a fragment's poses with the learned potential PET-MAD (71 atoms): 706 s on 16 vCPUs (AMD EPYC).", "a search for a fragment's poses among spectators with the learned potential PET-MAD (101 atoms): 509 s on 16 vCPUs (AMD EPYC).", "r²SCAN+rVV10 single point on a slab in our DFT code, with a search for lower electronic states, 2 runs (94 to 101 atoms): 135 to 178 s each on 16 vCPUs (AMD EPYC).", "optB88-vdW single point on a slab in our DFT code, with a search for lower electronic states, 2 runs (94 to 101 atoms): 70 to 141 s each on 16 vCPUs (AMD EPYC, Intel Xeon).", "RPBE single point on a slab in our DFT code, with a search for lower electronic states, 2 runs (94 to 101 atoms): 39 to 147 s each on 16 vCPUs (AMD EPYC, Intel Xeon).", "rev-vdW-DF2 force constants of an adsorbate by finite differences in our DFT code, 2 runs (101 atoms): 285 to 711 s each on 16 vCPUs (AMD EPYC, Intel Xeon)."]}